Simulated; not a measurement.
{"formula": "SrRuOsO6", "space_group": "P312", "property": "relaxed structure and formation energy", "method": {"name": "r²SCAN", "program": "dft", "known_error": "On oxides and halides in our tests, it missed measured formation enthalpies by 0.07 eV per atom and volumes by 1% on average. Its competing phases and elements may have used any of our builds. Put on one zero, their energies agreed within 0.13 meV per atom in nine of ten, but about one magnetic run in fifty ended in another state."}, "notes": ["A learned potential took the relaxation's first steps, and DFT finished it. No distortion of lower symmetry was looked for, except any that an order of spins or orbitals brings, so the crystal may be unstable against one.", "The values with spin–orbit coupling rest on a further run, with no atom moved and the spins started along c. All the others leave it out.", "The hull is built from a list of measured and predicted phases of these elements, in the same method. Most of those were relaxed by a learned potential and then loosely by DFT, which in a few left the potential's cell as it was.", "In our tests the cohesive energies of 22 transition metals missed by 0.4 eV per atom on average, and a compound carries its elements' errors in proportion.", "The formation energy is relative to fcc Sr (ferromagnetic in r²SCAN, unlike the real metal; the moments lower that metal by about 8 meV per Sr atom), hcp Ru, hcp Os and O₂ molecules.", "Our list of phases has no other structure of this formula, so none was compared.", "The magnetic orders were compared without spin–orbit coupling, which is strong on Ru and Os, and can change which is lowest.", "r²SCAN can choose the wrong magnetic order, or give one to a crystal that really has none."], "caution": "Some of these results are doubtful; see the notes after them.", "structure": {"cell": {"a": 5.25, "c": 5.231}, "sites": [["Sr", "1a", 0, 0, 0], ["Ru", "1d", "1/3", "2/3", 0.5], ["Os", "1f", "2/3", "1/3", 0.5], ["O", "6l", 0.3797, 0.0025, 0.3002]], "relaxed_in": "r²SCAN", "before_relaxation": {"source": "a calculated one from the Alexandria database", "space_group": "P312", "cell": {"a": 5.331, "c": 5.235}, "sites": [["Sr", "1a", 0, 0, 0], ["Ru", "1d", "1/3", "2/3", 0.5], ["Os", "1f", "2/3", "1/3", 0.5], ["O", "6l", 0.3826, 0.0058, 0.3]]}}, "values": {"formation_energy_eV_per_atom": -1.681, "energy_above_hull_meV_per_atom": 0, "cohesive_energy_eV_per_atom": 5.38, "band_gap_eV": 0.37, "gap_is_direct": false, "least_direct_gap_eV": 0.46, "density_g_per_cm3": 6.32, "volume_Å3_per_atom": 13.87, "magnetic_order": "ferrimagnetic", "kind_of_order_is_decided_in_this_method": true, "net_moment_μB_per_formula_unit": 0.0, "formation_energy_with_spin_orbit_eV_per_atom": -1.684, "band_gap_with_spin_orbit_eV": 0.45, "dimensions_of_bonding": 3, "is_polar": false, "nearest_neighbours_Å": {"Os–O": 1.94, "Ru–O": 1.96, "Sr–O": 2.53}, "neighbours": {"Sr": "6 O at 2.53 Å [SrO₆ octahedron, angles 86 to 95°]", "Ru": "6 O at 1.96 Å [RuO₆ octahedron, angles 77 to 95°]", "Os": "6 O at 1.94 Å [OsO₆ octahedron, angles 78 to 95°]", "O": "1 Os at 1.94 Å, 1 Ru at 1.96 Å (Os–O–Ru 102°) and 1 Sr at 2.53 Å"}, "shortest_distances_of_other_pairs_Å": {"Ru–Os": 3.03}, "lowest_mixture_of_other_formulas": [{"formula": "SrOs2O6", "space_group": "P-1", "share_of_atoms": 0.5, "formation_energy_eV_per_atom": -1.689, "structure_is_by_analogy": true}, {"formula": "SrRu2O6", "space_group": "P-31m", "share_of_atoms": 0.5, "formation_energy_eV_per_atom": -1.666, "structure_is_from": "the Materials Project"}], "energy_above_that_mixture_meV_per_atom": -4}, "notes_on_the_results": {"notes": ["Through its 6 O, Sr shares corners with 6 Ru and 6 Os. Through its 6 O, Ru shares edges with 3 Os, and corners with 6 Sr. Through its 6 O, Os shares edges with 3 Ru, and corners with 6 Sr.", "The relaxed crystal is itself among the listed phases, one from Alexandria.", "The band gap is indirect, from a point near k = (0.67, −0.33, 0.03) to Γ. Both edges of the gap belong to the spin of the negative moments. The least direct gap within one spin lies at a point near k = (0.67, −0.33, 0.05). Here k is in the reciprocal axes of the conventional cell.", "Without a U, the gap in r²SCAN of a compound with moments on an open d shell can be several times too narrow."]}, "run_times": {"relaxation_and_ground_state": ["The learned potential PET-MAD, first guess at the structure, which DFT may not use (9 atoms): 11 s on 4 vCPUs (AMD EPYC).", "r²SCAN single point, 11 runs: from 8 s (9 atoms, 5×5×5 k-mesh, light settings) to 39 s (9 atoms, 384 k-points, spin-polarised) on 4 vCPUs (Intel Xeon), summing to 3.2 min.", "r²SCAN single point, 6 runs (18 atoms, spin-polarised): from 12 s (96 k-points, light settings) to 51 s (192 k-points) on 16 vCPUs (Intel Xeon), summing to 2.1 min.", "r²SCAN relaxation, 3 runs (spin-polarised, 6 steps): from 32 s (18 atoms, 72 k-points) to 46 s (18 atoms, 90 k-points) on 16 vCPUs (Intel Xeon), summing to 1.9 min.", "r²SCAN single point with band energies, 2 runs (9 atoms, 384 k-points, spin-polarised): 24 s (bands at 117 k-points) and 24 s (bands at 45 k-points) on 16 vCPUs (Intel Xeon).", "r²SCAN single point with band energies, 2 runs (9 atoms, spin-polarised): 29 s (5×5×5 k-mesh, bands at 12 k-points) and 54 s (384 k-points, bands at 38 k-points) on 4 vCPUs (Intel Xeon).", "r²SCAN+SOC single point with band energies (9 atoms, 5×5×5 k-mesh, bands at 12 k-points): 10 s on 16 vCPUs (Intel Xeon).", "Together these used 99 vCPU-minutes."]}}